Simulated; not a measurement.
{"material": "amorphous SiO₂/largely crystalline HfO₂ with an oxide layer of 75% Be and 25% Ti", "family": "dipole layers between amorphous silica and largely crystalline hafnia", "design": {"dopant": "Ti", "codopant": "Be", "share": 75}, "added_cations_1e14_per_cm2": {"Be": 5.44, "Ti": 1.81}, "method": "Learned potentials made this structure. NEP89 quenched the two films, and PET-MAD relaxed them, and then, with every mass set to 25 u, melted the middle of the stack at 5000 K, held it at 3200 K for 4.5 ps, cooled it to 1400 K in 9 ps and then to 100 K, and relaxed it. r²SCAN at 500 eV (PAW, Γ point, dipole correction) then relaxed it for up to 12 steps, towards 0.12 eV/Å. Atoms tagged 0 stayed where the potentials put them, and those tagged 2 moved as one body. The undoped stacks' and crystalline oxides' values were calculated beforehand in the DFT code, with the same PAW files. A threshold shift is the vacuum step of a blank, which is the same stack with a layer of HfO₂, less this stack's.", "check_against_measurements": "This method missed its check: for six elements, differences between mean shifts were 0.32 V off, where 0.25 was allowed and predicting no change gives 0.44. That supports a large change's direction, and not its size. The other quantities are unchecked. No measured shift was compared for Be. Measured with Ti alone, in other stacks: about +0.25 V for 1 nm of its oxide (Maeng et al., Applied Physics Letters 96, 082905, 2010).", "limits": "There is no silicon channel, gate metal or fixed charge, and the layer was put at the interface by hand. The potentials have no explicit long-range electrostatics. PET-MAD's energies favour large dipoles more than r²SCAN's do, so it probably exaggerates differences between layers. The slab's free faces can set its gap. The melt's height is fixed by an assumed volume for each oxide, which the added thickness mostly repeats.", "note": "This is one small glass. Its step scatters from glass to glass by 0.6 to 1.2 V, depending on the layer, so only the mean of many is a prediction. A state's shares are as the DFT code divides it among the atoms, and another division would give other shares.", "zero_of_the_shifts": "The blank only adds HfO₂ to HfO₂, which should shift nothing, yet its vacuum step lies 0.26 ± 0.05 V from that of the stack with no layer, for an unknown cause. So the zero of these shifts is unsure by about that much, and those from the blank were mostly more negative than the measured ones.", "threshold_shift_of_all_cells_V": {"mean": 0.125, "standard_error": 0.074, "cells": 128, "mean_from_the_stack_with_no_layer": 0.389}, "r2SCAN": {"vacuum_step_hafnia_less_silica_eV": -0.881, "slab_gap_eV": 3.234, "highest_filled_state_shares": {"O": 0.93, "Si": 0.0, "Hf": 0.04, "Be": 0.02, "Ti": 0.0}, "lowest_empty_state_shares": {"O": 0.2, "Si": 0.0, "Hf": 0.06, "Be": 0.0, "Ti": 0.72}, "threshold_shift_V": -0.409, "largest_force_left_eV_per_angstrom": 0.253, "dopants": {"Be": {"effective_coordination_number": 3.38, "oxygen_bond_angstrom": 1.596, "share_of_its_oxygens_on_Si": 0.3, "share_of_its_oxygens_on_Hf": 0.85}, "Ti": {"effective_coordination_number": 3.78, "oxygen_bond_angstrom": 1.851, "share_of_its_oxygens_on_Si": 0.11, "share_of_its_oxygens_on_Hf": 0.78}}, "Si_O_Si_bridges": 42, "oxygens_on_one_Si": 12, "O_O_bonds": 0}, "structure_from_the_learned_potentials": {"cell_angstrom": [10.5, 10.5, 28.0], "elements": "O O O Si O Si Si Si Si O O O Si O O Si O O Si O Si O O Si O Si O Si O Si O O O O O Si O O Si O Si O O O O O O Si O O O O O O O Si O Si Si Si Si O Si O O O O O Si O O O O Hf O Hf Hf O O O O O O O O O Hf Hf O O O Hf O Hf O O O O Hf O Hf O O O Hf O Hf Hf O O O O Hf Hf Hf O Hf Hf O Hf O O O Hf Hf Hf O O O Hf O Hf O O O O O O O O Hf O O O O Be Ti O O Be O Ti Be O Be O O O Be O Be O", "tags": "101001111001011111000011000010001111110101010010000100011110101101010100221221221222211121211122222122112111212212211112111122121221112121111222111111111111111111", "positions_angstrom": [[2.088, 5.299, 10.748], [8.64, 5.703, 7.671], [2.017, 9.717, 9.192], [5.654, 4.928, 6.861], [6.681, 10.021, 8.971], [5.858, 0.853, 9.221], [9.826, 1.882, 16.189], [1.194, 6.446, 11.557], [1.38, 4.685, 9.391], [6.353, 4.644, 8.308], [8.553, 8.902, 7.553], [10.399, 1.612, 11.473], [1.719, 0.686, 8.652], [6.36, 3.724, 12.153], [10.087, 6.29, 11.2], [8.632, 7.052, 11.223], [4.39, 0.492, 9.752], [8.661, 7.99, 12.486], [2.967, 1.622, 6.083], [2.766, 3.223, 5.772], [8.082, 9.222, 9.05], [2.188, 3.916, 8.141], [8.099, 7.778, 9.87], [10.448, 3.246, 11.64], [8.873, 7.211, 5.524], [7.969, 4.474, 8.518], [9.904, 9.843, 5.512], [2.728, 4.519, 6.725], [8.577, 7.681, 15.49], [0.227, 0.651, 6.053], [0.451, 7.987, 6.893], [4.494, 1.259, 5.589], [9.303, 5.908, 17.408], [9.057, 10.22, 9.857], [8.129, 4.192, 10.038], [2.635, 8.297, 9.587], [4.171, 2.202, 11.667], [7.516, 5.967, 11.719], [8.563, 2.838, 6.13], [2.029, 1.593, 10.006], [8.208, 5.837, 6.1], [6.508, 1.696, 10.493], [2.876, 1.287, 7.677], [9.859, 5.213, 14.664], [8.455, 3.114, 7.744], [5.592, 3.574, 5.996], [0.926, 3.602, 12.882], [9.53, 8.482, 6.339], [0.432, 0.506, 7.668], [6.58, 5.996, 6.053], [1.726, 0.815, 5.391], [1.604, 7.803, 10.768], [4.114, 5.325, 6.987], [0.811, 6.047, 8.68], [7.326, 1.817, 5.715], [5.782, 10.441, 13.821], [2.93, 10.349, 11.817], [3.332, 1.074, 10.826], [3.951, 9.055, 11.989], [1.43, 6.865, 7.428], [5.785, 2.233, 11.849], [1.761, 5.754, 6.276], [7.73, 4.401, 11.571], [0.264, 3.736, 10.096], [8.563, 4.352, 5.444], [3.446, 8.153, 13.221], [5.712, 1.647, 7.828], [4.014, 8.358, 10.489], [5.797, 2.002, 6.257], [8.979, 3.675, 12.259], [2.737, 7.598, 8.058], [9.898, 2.016, 5.749], [8.107, 3.108, 20.796], [9.581, 10.107, 22.18], [6.28, 7.01, 16.777], [9.582, 3.107, 22.18], [1.743, 8.357, 21.077], [8.968, 0.086, 12.592], [0.376, 4.855, 22.548], [2.856, 6.607, 20.793], [6.252, 1.521, 13.291], [5.577, 6.609, 20.599], [8.435, 1.358, 22.609], [3.184, 4.857, 22.607], [8.105, 6.61, 20.797], [0.307, 9.493, 14.135], [2.656, 2.657, 15.218], [8.854, 9.114, 13.962], [0.376, 8.358, 22.551], [4.366, 0.919, 18.525], [5.576, 10.107, 20.6], [2.527, 7.431, 14.831], [1.555, 5.31, 18.761], [5.306, 6.887, 18.566], [0.33, 3.106, 20.593], [5.624, 1.357, 22.556], [2.858, 3.107, 20.792], [8.436, 8.359, 22.609], [4.33, 3.106, 22.183], [1.592, 0.928, 18.743], [6.994, 1.358, 21.084], [3.183, 1.358, 22.606], [9.406, 8.578, 18.248], [6.996, 4.363, 18.922], [6.995, 4.858, 21.083], [1.396, 6.333, 13.199], [0.303, 6.904, 18.303], [7.616, 8.552, 17.219], [0.327, 10.106, 20.594], [2.162, 1.107, 14.102], [0.328, 6.608, 20.594], [8.437, 4.86, 22.608], [2.992, 9.907, 17.918], [6.992, 8.359, 21.086], [1.746, 4.856, 21.077], [6.567, 10.108, 17.406], [0.318, 0.816, 13.365], [10.243, 10.4, 18.622], [4.4, 5.073, 18.244], [4.327, 10.107, 22.184], [6.915, 8.015, 19.024], [4.41, 3.326, 14.581], [6.688, 1.655, 18.971], [6.243, 3.151, 14.959], [1.744, 1.358, 21.077], [9.581, 6.608, 22.18], [4.0, 6.294, 15.663], [5.625, 4.857, 22.553], [9.261, 1.575, 19.04], [4.328, 6.606, 22.183], [5.58, 3.106, 20.599], [4.934, 2.984, 18.498], [7.049, 9.818, 14.575], [2.77, 9.09, 15.908], [3.183, 8.357, 22.605], [4.544, 0.21, 14.745], [0.376, 1.358, 22.548], [4.086, 8.336, 18.413], [5.891, 2.822, 16.802], [8.589, 2.848, 16.711], [2.661, 5.174, 17.091], [2.855, 10.108, 20.793], [8.104, 10.108, 20.796], [5.624, 8.357, 22.558], [2.747, 0.933, 16.486], [3.067, 0.022, 15.185], [8.05, 2.846, 18.521], [9.696, 1.842, 14.588], [1.447, 6.806, 16.596], [5.6, 6.119, 15.72], [1.433, 8.703, 18.78], [8.652, 5.82, 15.71], [5.841, 0.366, 18.479], [1.918, 4.526, 15.221], [1.915, 1.918, 17.539], [3.044, 3.148, 17.392], [6.751, 5.091, 15.164], [5.413, 9.676, 12.409], [0.812, 4.849, 13.974], [9.747, 0.332, 16.707], [9.273, 0.451, 11.133], [0.764, 2.497, 16.608]]}, "structure_after_r2SCAN": {"cell_angstrom": [10.5, 10.5, 28.0], "elements": "O O O Si O Si Si Si Si O O O Si O O Si O O Si O Si O O Si O Si O Si O Si O O O O O Si O O Si O Si O O O O O O Si O O O O O O O Si O Si Si Si Si O Si O O O O O Si O O O O Hf O Hf Hf O O O O O O O O O Hf Hf O O O Hf O Hf O O O O Hf O Hf O O O Hf O Hf Hf O O O O Hf Hf Hf O Hf Hf O Hf O O O Hf Hf Hf O O O Hf O Hf O O O O O O O O Hf O O O O Be Ti O O Be O Ti Be O Be O O O Be O Be O", "tags": "101001111001011111000011000010001111110101010010000100011110101101010100221221221222211121211122222122112111212212211112111122121221112121111222111111111111111111", "positions_angstrom": [[2.07, 5.358, 10.722], [8.64, 5.703, 7.671], [2.04, 9.729, 9.164], [5.654, 4.928, 6.861], [6.681, 10.021, 8.971], [5.87, 0.85, 9.205], [9.535, 1.923, 15.644], [1.112, 6.506, 11.454], [1.382, 4.689, 9.386], [6.353, 4.644, 8.308], [8.553, 8.902, 7.553], [10.41, 1.624, 11.373], [1.719, 0.686, 8.652], [6.354, 3.722, 12.15], [10.012, 6.349, 11.086], [8.561, 7.075, 11.272], [4.405, 0.478, 9.734], [8.556, 7.863, 12.644], [2.967, 1.622, 6.083], [2.766, 3.223, 5.772], [8.082, 9.222, 9.05], [2.188, 3.916, 8.141], [8.038, 7.854, 9.949], [10.454, 3.241, 11.648], [8.873, 7.211, 5.524], [7.969, 4.474, 8.518], [9.904, 9.843, 5.512], [2.728, 4.519, 6.725], [8.504, 7.83, 15.416], [0.227, 0.651, 6.053], [0.451, 7.987, 6.893], [4.494, 1.259, 5.589], [9.036, 5.935, 17.15], [9.093, 10.272, 9.725], [8.121, 4.138, 10.028], [2.644, 8.307, 9.558], [4.18, 2.215, 11.608], [7.451, 5.943, 11.649], [8.563, 2.838, 6.13], [2.037, 1.614, 9.986], [8.208, 5.837, 6.1], [6.525, 1.703, 10.465], [2.876, 1.287, 7.677], [9.572, 5.367, 14.388], [8.455, 3.114, 7.744], [5.592, 3.574, 5.996], [0.946, 3.689, 12.859], [9.53, 8.482, 6.339], [0.432, 0.506, 7.668], [6.58, 5.996, 6.053], [1.726, 0.815, 5.391], [1.561, 7.864, 10.702], [4.114, 5.325, 6.987], [0.811, 6.047, 8.68], [7.326, 1.817, 5.715], [5.767, 10.489, 13.797], [2.878, 10.328, 11.711], [3.347, 1.086, 10.777], [3.957, 9.058, 11.935], [1.43, 6.865, 7.428], [5.789, 2.232, 11.803], [1.761, 5.754, 6.276], [7.736, 4.391, 11.552], [0.265, 3.764, 10.11], [8.563, 4.352, 5.444], [3.4, 8.18, 13.128], [5.712, 1.647, 7.828], [4.024, 8.352, 10.445], [5.797, 2.002, 6.257], [8.977, 3.656, 12.245], [2.737, 7.598, 8.058], [9.898, 2.016, 5.749], [7.735, 3.446, 20.407], [9.209, 10.445, 21.791], [5.953, 7.381, 16.376], [9.211, 3.445, 21.791], [1.372, 8.695, 20.688], [9.13, -0.126, 12.382], [0.005, 5.193, 22.159], [2.485, 6.945, 20.404], [6.242, 1.542, 13.238], [5.206, 6.947, 20.21], [8.064, 1.696, 22.22], [2.813, 5.195, 22.218], [7.733, 6.948, 20.408], [0.514, 9.19, 13.924], [2.244, 2.909, 14.81], [8.915, 9.182, 13.946], [0.004, 8.696, 22.162], [3.936, 1.226, 18.256], [5.205, 10.445, 20.21], [2.141, 7.785, 14.654], [1.196, 5.617, 18.482], [4.93, 7.219, 18.161], [-0.042, 3.444, 20.203], [5.253, 1.695, 22.167], [2.487, 3.445, 20.403], [8.064, 8.697, 22.22], [3.959, 3.444, 21.794], [1.164, 1.224, 18.368], [6.622, 1.696, 20.695], [2.812, 1.696, 22.217], [9.006, 8.854, 17.958], [6.748, 4.608, 18.444], [6.624, 5.196, 20.694], [1.216, 6.462, 13.076], [-0.095, 7.171, 17.99], [7.227, 8.934, 16.849], [-0.044, 10.444, 20.204], [2.284, 1.191, 13.735], [-0.044, 6.946, 20.205], [8.065, 5.198, 22.219], [2.605, 10.217, 17.65], [6.62, 8.697, 20.697], [1.374, 5.194, 20.688], [6.159, 10.45, 17.179], [0.629, 0.488, 12.982], [9.808, 10.708, 18.252], [4.082, 5.329, 18.01], [3.956, 10.445, 21.794], [6.532, 8.324, 18.639], [4.145, 3.381, 14.45], [6.256, 1.93, 18.669], [6.047, 3.364, 14.741], [1.373, 1.696, 20.688], [9.209, 6.946, 21.791], [3.674, 6.548, 15.553], [5.253, 5.195, 22.164], [8.802, 1.92, 18.339], [3.956, 6.944, 21.794], [5.208, 3.444, 20.21], [4.497, 3.244, 18.212], [7.048, 9.848, 14.54], [2.601, 9.396, 15.712], [2.811, 8.695, 22.216], [4.546, 0.278, 14.718], [0.004, 1.696, 22.159], [3.715, 8.668, 18.195], [5.709, 3.09, 16.62], [8.117, 2.804, 15.777], [2.337, 5.438, 16.842], [2.484, 10.446, 20.404], [7.733, 10.446, 20.407], [5.252, 8.695, 22.169], [2.402, 1.261, 16.136], [3.036, 0.302, 15.002], [7.462, 3.066, 17.78], [10.01, 1.598, 14.126], [1.091, 7.103, 16.327], [5.26, 6.379, 15.431], [1.047, 8.994, 18.437], [8.383, 5.985, 15.475], [5.397, 0.595, 18.328], [1.611, 4.802, 15.043], [1.508, 2.218, 17.174], [2.64, 3.427, 17.126], [6.422, 5.317, 14.935], [5.389, 9.731, 12.373], [0.591, 5.098, 13.857], [9.373, 0.37, 16.217], [9.301, 0.48, 10.999], [0.308, 2.709, 16.271]]}, "run_times": ["melt and quench of 2 cells with the learned potential PET-MAD, 64 runs (162 atoms): 3,351 to 7,059 s each on 4 vCPUs (AMD EPYC).", "r²SCAN relaxation, 128 runs (162 atoms): 124 to 1,234 s each on 16 vCPUs (AMD EPYC, Intel Xeon).", "HSE06 single point, 4 runs (162 atoms): 381 to 1,154 s each on 16 vCPUs (AMD EPYC, Intel Xeon)."]}